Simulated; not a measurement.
{"formula": "Ba2PdBi3", "space_group": "Pmm2", "property": "orbital make-up of the electronic states", "method": {"name": "r²SCAN+rVV10, with Löwdin's projections of the states", "program": "our DFT code", "known_error": "In our tests on 61 crystals, our DFT code and VASP agreed within 0.05 eV on a centre and 1 point on a share nine times in ten, but another choice of orbitals often changes a share by 10 to 60% of itself, and typically moves a centre by 0.1 eV, or by 0.3 for an early metal's d and 0.7 for a metal's p."}, "notes": ["Our DFT code projects the states on free atoms' orbitals, made orthogonal by Löwdin's method, and our own script averages over energy, so counts and shares are approximate.", "A shell's centre is the mean energy of the middle 80% of its filled states, over all its element's atoms, and its marks are the means around their 10% and 90% points. Its count includes its share of the bonds, so a formally empty shell has one too.", "Energies are from the Fermi level, and states are counted down to −12 eV, or −17 for Ba 5p, Bi 6s and Bi 6p. A shell may have gaps between its marks, so its centre is a mean and needn't be a level. Weight in a distant band can pull a mark far out, and the centre too.", "Densities of states are of both spins, and are converged to about 5%, except beside narrow peaks and in dips. Those at the Fermi level are averaged over about 0.1 eV, so beside a steep edge they take in its tail.", "The rest of the states lies in shells that aren't named, such as most elements' outer s, or in no orbital, as between the atoms. Most metals' empty p shells aren't projected on, so their neighbours' counts and shares take in part of that weight.", "The empty d shell of Ba is projected on for the shares, and not for the counts.", "The d shell of Ba is wide enough to take in part of the neighbours' states, so its weight at the Fermi level can be too high.", "These states are calculated without spin–orbit coupling, which would split Ba 5p and Bi 6p."], "structure": {"cell": {"a": 4.799, "b": 4.999, "c": 8.781}, "sites": [["Ba", "1a", 0, 0, 0], ["Ba", "1b", 0, 0.5, 0.4835], ["Pd", "1c", 0.5, 0, 0.301], ["Bi", "1c", 0.5, 0, 0.6093], ["Bi", "1d", 0.5, 0.5, 0.1845], ["Bi", "1d", 0.5, 0.5, 0.8193]], "relaxed_in": "r²SCAN+rVV10", "starting_structure": "a calculated one from the Alexandria database"}, "values": {"filled_shells": {"Ba 5p": {"electrons_per_atom": 6.0, "centre_eV": -13.83, "lower_mark_eV": -14.1, "upper_mark_eV": -13.3}, "Pd 4d": {"electrons_per_atom": 9.5, "centre_eV": -2.49, "lower_mark_eV": -3.5, "upper_mark_eV": -1.3}, "Bi 6s": {"electrons_per_atom": 1.8, "centre_eV": -10.62, "lower_mark_eV": -12.0, "upper_mark_eV": -7.0}, "Bi 6p": {"electrons_per_atom": 3.9, "centre_eV": -2.15, "lower_mark_eV": -4.8, "upper_mark_eV": -0.4}}, "states_at_the_fermi_level_per_eV_per_atom": 0.37, "mean_states_per_eV_per_atom_in_ranges_from_the_fermi_level": {"−1.5 to 0 eV": 0.71, "−0.3 to 0 eV": 0.63, "0 to 0.3 eV": 0.28, "0 to 1.5 eV": 0.4}, "shares_at_the_fermi_level_percent": {"Bi 6p": 60, "Ba 5d": 19, "Pd 4d": 9, "Bi 6s": 6, "the rest": 6}, "states_at_the_fermi_level_per_eV_per_atom_of_its_element": {"Ba 5d": 0.21, "Pd 4d": 0.2, "Bi 6s": 0.045, "Bi 6p": 0.44}}, "ground_state": {"method": "r²SCAN+rVV10", "program": "our DFT code", "energy_above_hull_meV_per_atom": 82, "magnetic_order": "none"}, "notes_on_the_results": {"notes": ["Within 1.5 eV of the Fermi level the density of states, per eV and atom and averaged over about 0.1 eV, is highest (0.87) at −0.35 eV. Within 1.5 eV of the Fermi level it is lowest (0.20) at +0.55 eV."]}, "run_times": {"this_property": ["Our DFT code, r²SCAN+rVV10 single point with density of states, 2 runs (6 atoms, 224 k-points, 1,456-point k-mesh for the density of states): 38 to 39 s each on 16 vCPUs (AMD EPYC).", "Of these, the runs added for the analysis of the shells (methods run: r²SCAN+rVV10) used 10 vCPU-minutes.", "Of these, the runs added for the analysis of the Fermi level (methods run: r²SCAN+rVV10) used 10 vCPU-minutes.", "A calculation may also rest on runs that weren't added for it."]}}